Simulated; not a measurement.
{"formula": "C4H6ClN3Zn", "space_group": "P2_1/c", "property": "refractive index and optical absorption", "method": {"name": "r²SCAN+rVV10 by independent particles, moved to HSE06's gap, without excitons, local fields, phonons or spin–orbit coupling", "program": "dft", "known_error": "In our tests on 54 crystals with direct gaps over 1.2 eV, it missed the refractive index measured below the gap by 3% on average, while Abbe numbers were about a quarter too high, and absorption near the edge was often only half the measured."}, "notes": ["Local fields would lower the index and the absorption most for light polarised perpendicular to its layers. In our tests on four layered semiconductors, that index less the one within the layers was 0.2 to 0.6 too high, so a large birefringence may be half the real one, and a small one many times too small or of the wrong sign.", "The onsets rest on HSE06's gap, which is too narrow in such halides, and leave out excitons, which lower a real edge and so take back part of that error. In our tests on five, that gap lay from 1.5 eV under the measured edge of absorption to 0.3 above it.", "Coordinates of k are in the reciprocal axes of the conventional cell.", "The remaining notes are on the crystal's structure and ground state.", "The gap in r²SCAN+rVV10 is typically 20 to 30% too narrow, by our tests."], "values": {"refractive_index_at_long_wavelengths": 1.67, "electronic_permittivity": 2.79, "refractive_index_at_589_nm": 1.69, "refractive_index_at_589_nm_by_polarisation": {"at 38° from a": 1.64, "along b": 1.67, "at 47° from c": 1.75}, "birefringence_at_long_wavelengths": 0.104, "birefringence_at_589_nm": 0.11, "abbe_number": 46, "onset_of_direct_absorption_at_1_per_μm_eV": 6.27, "onset_above_band_gap_eV": 0.12, "onset_of_direct_absorption_at_10_per_μm_eV": 6.52, "direct_absorption_at_589_nm_per_μm": 0, "efficiency_of_an_ideal_solar_cell_0.5_μm_thick_by_direct_absorption_percent": 0.0}, "structure": {"cell": {"a": 7.356, "b": 9.218, "c": 9.758, "beta": 99.49}, "sites": [["Zn", "4e", 0.1945, 0.0575, 0.139], ["C", "4e", 0.0156, 0.6964, 0.7566], ["C", "4e", 0.1547, 0.6951, 0.8849], ["C", "4e", 0.2158, 0.2507, 0.8985], ["C", "4e", 0.3801, 0.1786, 0.4774], ["N", "4e", 0.0182, 0.6062, 0.6513], ["N", "4e", 0.1289, 0.2112, 0.2703], ["N", "4e", 0.1298, 0.1411, 0.9479], ["H", "4e", 0.2058, 0.6954, 0.4114], ["H", "4e", 0.097, 0.6526, 0.9731], ["H", "4e", 0.2714, 0.6284, 0.8686], ["H", "4e", 0.3432, 0.0788, 0.5266], ["H", "4e", 0.4457, 0.2511, 0.5589], ["H", "4e", 0.477, 0.1516, 0.4081], ["Cl", "4e", 0.4845, 0.5144, 0.6896]], "relaxed_in": "r²SCAN+rVV10", "starting_structure": "a measured one from the Crystallography Open Database"}, "ground_state": {"method": "r²SCAN+rVV10", "program": "dft", "energy_above_hull_meV_per_atom": 124, "magnetic_order": "none"}, "notes_on_the_results": {"notes": ["Every transition is moved up by 1.07 eV, which makes the least direct gap 6.15 eV, as in HSE06. That is also its band gap.", "The transition across r²SCAN+rVV10's least direct gap, at the zone-boundary point k = (0.5, 0, 0), is forbidden or nearly so: its Kane energy 2|p|²/m is under 0.01 eV. The first transition at that point whose mean Kane energy is 1 eV or more lies 0.51 eV higher.", "The polarisations' onsets lie close together: their spread, from where one reaches 1 per μm to where all do, is 0.07 eV.", "Up to 13 eV, the mean ε₂, smoothed, has peaks of 3.0 at 6.9 eV, 2.7 at 7.3 eV, 2.4 at 8.0 eV and 2.5 at 9.9 eV."]}, "run_times": {"this_property": ["HSE06 single point with band energies (60 atoms, 12 k-points, bands at 6 k-points): 36 s on 32 vCPUs (AMD EPYC).", "r²SCAN+rVV10 single point with independent-particle optics, 2 runs (60 atoms, 36 k-points): 34 s (1 k-point for the optics, 101 empty bands) and 9.1 min (153 empty bands) on 16 vCPUs (AMD EPYC).", "Together these used 2.9 vCPU-hours."]}}